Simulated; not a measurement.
{"formula": "Pb7TeBr12", "space_group": "R-3", "property": "orbital make-up of the electronic states", "method": {"name": "r²SCAN+rVV10, with Löwdin's projections of the states", "program": "our DFT code", "known_error": "In our tests on 61 crystals, our DFT code and VASP agreed within 0.05 eV on a centre and 1 point on a share nine times in ten, but another choice of orbitals often changes a share by 10 to 60% of itself, and typically moves a centre by 0.1 eV, or by 0.3 for an early metal's d and 0.7 for a metal's p."}, "notes": ["Our DFT code projects the states on free atoms' orbitals, made orthogonal by Löwdin's method, and our own script averages over energy, so counts and shares are approximate.", "A shell's centre is the mean energy of the middle 80% of its filled states, over all its element's atoms, and its marks are the means around their 10% and 90% points. Its count includes its share of the bonds, so a formally empty shell has one too.", "Energies are from the valence-band top, and states are counted down to −17 eV. A shell may have gaps between its marks, so its centre is a mean and needn't be a level. Weight in a distant band can pull a mark far out, and the centre too.", "The shares of the highest filled and the lowest empty state are means over any states that are degenerate with them. Those within 0.3 eV can differ, since a flatter band nearby can outweigh that state.", "The rest of the states lies in shells that aren't named, such as most elements' outer s, or in no orbital, as between the atoms.", "These states are calculated without spin–orbit coupling, which would split Br 4p, Pb 6p and Te 5p.", "The remaining notes are on the crystal's structure and ground state.", "Without spin–orbit coupling, the gap in r²SCAN+rVV10 of a halide of Tl or Pb is typically about 10% too narrow.", "With spin–orbit coupling a gap in r²SCAN+rVV10 is usually too narrow, so it needn't be nearer the real one than the gap without."], "values": {"filled_shells": {"Pb 6s": {"electrons_per_atom": 2.0, "centre_eV": -6.77, "lower_mark_eV": -8.3, "upper_mark_eV": -0.9}, "Pb 6p": {"electrons_per_atom": 1.4, "centre_eV": null, "lower_mark_eV": null, "upper_mark_eV": -1.5}, "Te 5s": {"electrons_per_atom": 1.8, "centre_eV": -10.02, "lower_mark_eV": -10.4, "upper_mark_eV": -6.6}, "Te 5p": {"electrons_per_atom": 4.5, "centre_eV": -1.23, "lower_mark_eV": -5.0, "upper_mark_eV": -0.2}, "Br 4p": {"electrons_per_atom": 5.4, "centre_eV": -1.96, "lower_mark_eV": -3.5, "upper_mark_eV": -0.9}}, "shares_within_0.3_eV_of_the_valence_band_top_percent": {"Br 4p": 43, "Te 5p": 32, "Pb 6s": 18, "Pb 6p": 6, "the rest": 1}, "shares_within_0.3_eV_of_the_conduction_band_bottom_percent": {"Pb 6p": 80, "Br 4p": 7, "Te 5s": 2, "the rest": 10}, "shares_of_the_highest_filled_state_percent": {"Br 4p": 41, "Te 5p": 32, "Pb 6s": 20, "Pb 6p": 5, "the rest": 2}, "shares_of_the_lowest_empty_state_percent": {"Pb 6p": 77, "Te 5s": 9, "Br 4p": 4, "the rest": 10}}, "structure": {"cell": {"a": 15.735, "c": 10.633}, "sites": [["Pb", "3a", 0, 0, 0], ["Pb", "18f", 0.0484, 0.1845, 0.3235], ["Te", "3b", 0, 0, 0.5], ["Br", "18f", 0.036, 0.5926, 0.1591], ["Br", "18f", 0.0441, 0.1746, 0.8345]], "relaxed_in": "r²SCAN+rVV10", "starting_structure": "a calculated one from the Alexandria database"}, "ground_state": {"method": "r²SCAN+rVV10", "program": "our DFT code", "energy_above_hull_meV_per_atom": 63, "magnetic_order": "none"}, "notes_on_the_results": {"notes": ["Part of Pb 6p lies far down, among the s bands, which pull its lower mark down to −13.6 eV, and can pull its centre too, which comes out at −3.84 eV, so neither is given as a value."]}, "run_times": {"this_property": ["Our DFT code, r²SCAN+rVV10 single point with density of states (20 atoms, 3×3×3 k-mesh, 7×7×7 k-mesh for the density of states): 52 s on 16 vCPUs (Intel Xeon)."]}}